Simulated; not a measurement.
{"reaction": "[Co(CH₂N₅)(H₂O)₅]⁺ + CH₂N₅⁻ ⇌ [Co(CH₂N₅)₂(H₂O)₄] + H₂O", "what": "Binding of CH₂N₅⁻, to give Co(II) with 2 × 5-aminotetrazolate, at a net charge of 0", "ligand": {"name": "5-aminotetrazolate", "as_a_neutral_molecule": "CH₃N₅", "SMILES_without_its_movable_protons,_and_with_its_donors_numbered": "Nc1[n-:1][n:2][n:3][n:4]1"}, "about": "An equilibrium in water at 25 °C and infinite dilution, of the sort that decides what wet etches, cleans and polishes dissolve and keep in solution. A complex here has one central atom, and is given in its lowest form found, with whatever number of bound waters that has. Ions and ligands are crossed to fill series, so many of these species would really precipitate, polymerise or react further, or form too slowly to be seen, and none of that is considered.", "series": ["Binding of CH₂N₅⁻, to give M(II) with 2 × 5-aminotetrazolate, at a net charge of 0", "Binding of L, with a charge of −1, to give Co(II) with 2 × L, at a net charge of 0", "Binding of CH₂N₅⁻, to give Co(II) with n × 5-aminotetrazolate, at a net charge of +2 − n"], "method": {"solvent": "There are two models of the water, both inside a continuum. The fuller one gives each solute 12 explicit outer waters, beyond any that are bound to its centre. The other has no outer waters. The continuum has no hydrogen bonds, and hydrates small or highly charged ions too weakly, so without outer waters a reaction that neutralises charge is often too favourable by many powers of ten.", "structures": "The learned potential OrbMol-v2, with a cheap continuum and corrections from DFT, searched the number of bound waters, the donors, the protons' places, the shape and the conformation. The lowest forms were then relaxed in B3LYP-D4 by PySCF, in C-PCM water with SMD's radii, with def2-SVP on H to F, def2-TZVP on heavier atoms (less the main groups' f functions), and diffuse functions on N, chalcogens and halogens. They were ranked by their free energy in ωB97M-V, the main method, less 8 kJ/mol for each bound water, which is our estimate of its gain from outer waters. The lowest was given outer waters, as were any close second and any likely form with one or two more bound waters, which may last only among outer ones. The lowest of those was then taken, by that method and the potential's vibrations, or by DFT's own where those were in doubt. It's used in every method. The model with no outer waters uses the form from which that cluster was begun, which needn't be its own lowest. Except under its clusters, a species is described below as it is with no outer waters.", "outer_waters": "The learned potential searched about 250 arrangements of the outer waters on that form, and B3LYP-D4 relaxed the whole of the likeliest cluster in which the solute keeps its protons and ligands. Its vibrations are from one-sided differences of DFT's forces, less the potential's estimate of their anharmonic error. A solute X has the chemical potential of X(H₂O)₁₂, less that of (H₂O)₁₂ at a twelfth of the liquid's concentration. One minimum so stands for the liquid's many arrangements. Bound waters may come off as it relaxes, which leaves more than 12 outer ones, and those further ones are subtracted at water's own chemical potential. The solute's conformation isn't searched again among the waters, so it may keep an inner hydrogen bond that they would really open. A free ligand, or an ion with only water's ligands, usually has the mean of two or three independent searches. Any CCSD(T) value with outer waters is ωB97M-V's, plus what CCSD(T) changes in the reaction without them, in which each proton is for this counted as H₃O⁺ less H₂O. There is none if a species has another form among the waters.", "free_energies": "All methods share the terms for nuclear motion: a rigid rotor with B3LYP-D4's unscaled harmonic vibrations, from differences of its forces, with Grimme's free-rotor entropy for modes under about 100 cm⁻¹. Small imaginary wavenumbers, which waters' nearly free turns often give, count as real. The terms include the spin's multiplicity and the symmetry number, which for a complex and its clusters is that of its donors on the nearest ideal polyhedron, halved if it's chiral and its ligand isn't. A linear complex has the whole molecule's, if that is larger. Other forms, conformers and orbital degeneracy aren't counted. Solutes are at 1 mol/L, and water is the pure liquid.", "energies": "Final energies are single points by PySCF, in the def2-TZVPD basis with density fitting, in SMD's continuum of water at 25 °C, with SMD18's radii for Br and I and at least 2 Å for each metal. Elements past Kr have def2's scalar-relativistic core potentials, and there is no other relativity, no spin–orbit coupling and no counterpoise correction. The second continuum is C-PCM, with 1.2 times the van der Waals radii (1.32 Å for H, and at least 2.4 Å for metals) and no surface tensions. The values in a vacuum are on the same structures. There most ions with two or more negative charges don't bind their last electrons, which only the basis holds in. Open shells are unrestricted. Several fillings of the centre's open shell were tried where its levels lie close.", "water": "With outer waters, a water molecule's chemical potential is the step from (H₂O)₁₂ to (H₂O)₁₃, by the means of about 16 searches of each. Without them, it's that of one molecule in the continuum, at 55.34 mol/L.", "properties": "Charges, spins and Wiberg's bond orders are of ωB97M-V's orbitals in SMD, in intrinsic atomic orbitals that are built on the free atoms' Hartree–Fock orbitals. The frontier levels are that calculation's too, where the lowest empty one is often a diffuse state, and the dipole is about the centre of mass.", "tests": "Of 464 species that were searched again with twice the starts, 13 came out over 14 kJ/mol lower with outer waters, which is 2.5 powers of ten in a constant, and 13 as much higher. The largest fall was 25 kJ/mol. Of 925 searches of outer waters on ions that had several, 1 ended over 25 kJ/mol above their middle one, or the lower of two. Such a stray is left out, but wouldn't be noticed in a complex with a ligand, which nearly always has only one. In 189 reactions with no outer waters, ωB97M-V/def2-QZVPPD was 2.9 kJ/mol from the main method on average (4.2% of their free energies' mean size). In 189 reactions with no outer waters, ωB97M-V by Psi4 was 0.9 kJ/mol from the main method on average (1.3% of their free energies' mean size).", "runs": "The runs below include those on rival forms, whose warnings needn't apply to the forms that are used."}, "free_energy's_parts_kJ_per_mol": {"ωB97M-V energy in a vacuum": -533.0, "ωB97M-V SMD solvation": 476.8, "B3LYP-D4 nuclear motion, with spin and symmetry": 30.7, "total with no outer waters": -25.5, "ωB97M-V change to the model with outer waters": 24.6, "total with 12 outer waters": -0.9}, "species": [{"species": "[Co(CH₂N₅)(H₂O)₅]⁺", "spin": "quartet", "spins_tried": ["quartet"], "ωB97M-V_⟨S²⟩": 3.755, "coordination_number": 6, "shape": "octahedral", "opposite_each_other": ["H₂O and H₂O", "H₂O and H₂O", "H₂O and ring N (like atom 1) of CH₂N₅"], "bonds_to_the_centre": [{"donor": "ring N (like atom 1) of CH₂N₅", "B3LYP-D4_lengths_Å": [2.071], "ωB97M-V_bond_orders": [0.23]}, {"donor": "H₂O", "B3LYP-D4_lengths_Å": [2.128, 2.139, 2.141, 2.141, 2.164], "ωB97M-V_bond_orders": [0.15, 0.16, 0.15, 0.15, 0.15]}], "ωB97M-V_charges_e": {"Co": 1.41, "CH₂N₅": -0.75, "H₂O, on average": 0.07}, "ωB97M-V_spin_on_the_centre": 2.79, "most_positive_proton": {"on": "O", "ωB97M-V_charge_e": 0.435, "B3LYP-D4_bond_length_Å": 0.971}, "ωB97M-V_levels_eV": {"highest filled": -9.35, "lowest empty": 0.487}, "ωB97M-V_dipole_D": 19.03, "ωB97M-V_SMD_solvation_energy_kJ_per_mol": -404.5, "B3LYP-D4_zero_point_energy_kJ_per_mol": 464.7, "symmetry_number": 4, "searched": {"relaxations by the learned potential": 880, "constitutions ranked by DFT": 121, "forms that DFT began to relax": 25}, "other_forms": [{"form": "[Co(CH₂N₅)(H₂O)₅]⁺", "spin": "quartet", "shape": "octahedral", "donors": {"ring N (like atom 2) of CH₂N₅": 1, "H₂O": 5}}, {"form": "[Co(CH₂N₅)(H₂O)₄]⁺", "spin": "quartet", "shape": "trigonal bipyramidal", "donors": {"ring N (like atom 1) of CH₂N₅": 1, "H₂O": 4}}], "forms_compared_with_outer_waters": {"about": "Each is from its own search, and as DFT left it. Their free energies are by ωB97M-V and the learned potential's vibrations, and are unsure by about 10 kJ/mol. ", "forms": [{"form": "[Co(CH₂N₅)(H₂O)₅]⁺", "spin": "quartet", "shape": "octahedral", "donors": {"ring N (like atom 1) of CH₂N₅": 1, "H₂O": 5}, "free_energy_kJ_per_mol": 0}, {"form": "[Co(CH₂N₅)(H₂O)₅]⁺", "spin": "quartet", "shape": "octahedral", "donors": {"ring N (like atom 2) of CH₂N₅": 1, "H₂O": 5}, "free_energy_kJ_per_mol": 10}]}, "its_clusters_with_outer_waters": [{"hydrogen_bonds_given_to_the_outer_waters": 9, "hydrogen_bonds_taken_from_them": 6, "ωB97M-V_charge_on_them_e": 0.26, "B3LYP-D4_bonds_to_the_centre_Å": {"ring N (like atom 1) of CH₂N₅": [2.098], "H₂O": [2.085, 2.136, 2.158, 2.178, 2.201]}, "ωB97M-V_chemical_potential_less_that_with_no_outer_waters_kJ_per_mol": -28.7}]}, {"species": "CH₂N₅⁻", "spin": "singlet", "most_positive_proton": {"on": "N", "ωB97M-V_charge_e": 0.323, "B3LYP-D4_bond_length_Å": 1.018}, "ωB97M-V_most_negative_donor's_charge_e": -0.46, "ωB97M-V_levels_eV": {"highest filled": -8.246, "lowest empty": 1.527}, "ωB97M-V_dipole_D": 6.86, "ωB97M-V_SMD_solvation_energy_kJ_per_mol": -283.6, "B3LYP-D4_zero_point_energy_kJ_per_mol": 131.9, "symmetry_number": 1, "searched": {"relaxations by the learned potential": 176, "constitutions ranked by DFT": 1, "forms that DFT began to relax": 3}, "its_clusters_with_outer_waters": [{"hydrogen_bonds_given_to_the_outer_waters": 1, "hydrogen_bonds_taken_from_them": 5, "ωB97M-V_charge_on_them_e": -0.41, "ωB97M-V_chemical_potential_less_that_with_no_outer_waters_kJ_per_mol": 4.0}, {"hydrogen_bonds_given_to_the_outer_waters": 1, "hydrogen_bonds_taken_from_them": 6, "ωB97M-V_charge_on_them_e": -0.39, "ωB97M-V_chemical_potential_less_that_with_no_outer_waters_kJ_per_mol": 0.6}, {"hydrogen_bonds_given_to_the_outer_waters": 2, "hydrogen_bonds_taken_from_them": 6, "ωB97M-V_charge_on_them_e": -0.38, "ωB97M-V_chemical_potential_less_that_with_no_outer_waters_kJ_per_mol": 3.7}]}, {"species": "[Co(CH₂N₅)₂(H₂O)₄]", "spin": "quartet", "spins_tried": ["quartet"], "ωB97M-V_⟨S²⟩": 3.755, "coordination_number": 6, "shape": "octahedral", "opposite_each_other": ["H₂O and H₂O", "H₂O and ring N (like atom 1) of CH₂N₅", "H₂O and ring N (like atom 1) of CH₂N₅"], "bonds_to_the_centre": [{"donor": "ring N (like atom 1) of CH₂N₅", "B3LYP-D4_lengths_Å": [2.078, 2.088], "ωB97M-V_bond_orders": [0.23, 0.23]}, {"donor": "H₂O", "B3LYP-D4_lengths_Å": [2.159, 2.17, 2.175, 2.219], "ωB97M-V_bond_orders": [0.15, 0.14, 0.14, 0.12]}], "ωB97M-V_charges_e": {"Co": 1.39, "CH₂N₅, on average": -0.78, "H₂O, on average": 0.04}, "ωB97M-V_spin_on_the_centre": 2.78, "most_positive_proton": {"on": "O", "ωB97M-V_charge_e": 0.429, "B3LYP-D4_bond_length_Å": 0.97}, "ωB97M-V_levels_eV": {"highest filled": -8.862, "lowest empty": 0.679}, "ωB97M-V_dipole_D": 8.63, "ωB97M-V_SMD_solvation_energy_kJ_per_mol": -180.5, "B3LYP-D4_zero_point_energy_kJ_per_mol": 542.4, "symmetry_number": 2, "searched": {"relaxations by the learned potential": 308, "constitutions ranked by DFT": 32, "forms that DFT began to relax": 9}, "other_forms": [{"form": "[Co(CH₂N₅)₂(H₂O)₃]", "spin": "quartet", "shape": "trigonal bipyramidal", "donors": {"ring N (like atom 1) of CH₂N₅": 2, "H₂O": 3}}], "B3LYP-D4_harmonic_wavenumbers_cm⁻¹": "49i 35 41 50 75 92 102 110 119 131 141 149 154 178 189 196 204 222 243 263 282 301 308 319 327 360 366 384 427 432 447 460 478 515 531 573 676 694 712 725 744 752 756 785 819 846 873 1053 1054 1108 1128 1134 1150 1160 1167 1189 1196 1309 1330 1480 1484 1541 1554 1570 1580 1582 1598 1614 1616 3332 3399 3410 3532 3576 3591 3628 3750 3798 3802 3803 3825", "B3LYP-D4_atoms_Å": "Co 0.000 0.000 0.000; N -0.923 2.779 -1.983; C -1.318 2.778 -0.649; N -1.178 1.706 0.145; N -1.645 2.085 1.350; N -2.026 3.325 1.282; N -1.839 3.799 0.035; H -1.444 2.078 -2.524; H -1.026 3.697 -2.414; N -2.793 0.253 -2.303; C -2.022 -0.888 -2.294; N -1.017 -1.124 -1.436; N -0.502 -2.315 -1.811; N -1.153 -2.757 -2.841; N -2.126 -1.890 -3.177; H -3.621 0.176 -2.891; H -3.025 0.610 -1.377; O 1.348 -1.686 0.037; O 1.442 0.935 1.405; O 1.164 0.939 -1.579; O -1.056 -0.666 1.775; H 0.913 -2.299 -0.604; H 1.400 -2.162 0.881; H 1.054 1.680 1.892; H 2.194 1.318 0.926; H 1.284 0.363 -2.350; H 0.620 1.701 -1.903; H -0.515 -1.066 2.474; H -1.401 0.172 2.149", "its_clusters_with_outer_waters": [{"hydrogen_bonds_given_to_the_outer_waters": 7, "hydrogen_bonds_taken_from_them": 8, "ωB97M-V_charge_on_them_e": -0.08, "B3LYP-D4_bonds_to_the_centre_Å": {"ring N (like atom 1) of CH₂N₅": [2.117, 2.122], "H₂O": [2.132, 2.183, 2.198, 2.199]}, "ωB97M-V_chemical_potential_less_that_with_no_outer_waters_kJ_per_mol": -10.4}], "the_first_cluster's_B3LYP-D4_atoms_Å": "Co 0.000 0.000 0.000; N -1.346 1.741 -2.749; C -1.391 2.394 -1.524; N -1.033 1.811 -0.365; N -1.215 2.752 0.572; N -1.628 3.845 0.000; N -1.757 3.663 -1.318; H -2.005 0.953 -2.762; H -1.555 2.373 -3.522; N -3.340 -0.291 -1.493; C -2.521 -1.394 -1.457; N -1.292 -1.414 -0.913; N -0.828 -2.660 -1.115; N -1.714 -3.341 -1.767; N -2.797 -2.585 -2.005; H -4.278 -0.498 -1.829; H -3.362 0.236 -0.617; O 1.350 -1.705 0.195; O 1.615 1.066 1.041; O 0.966 0.416 -1.931; O -0.916 -0.442 1.874; H 0.793 -2.482 -0.020; H 1.713 -1.807 1.099; H 1.292 1.747 1.687; H 2.168 1.551 0.384; H 1.355 -0.394 -2.355; H 0.274 0.795 -2.525; H -0.494 -0.102 2.703; H -1.831 -0.077 1.857; O 1.263 5.355 2.043; H 1.525 5.159 1.113; H 0.349 5.711 1.955; O 2.302 -1.805 -2.598; H 2.231 -2.048 -1.658; H 1.921 -2.564 -3.103; O 0.403 0.402 4.128; H 1.210 -0.072 3.839; H 0.526 1.323 3.812; O 0.467 2.828 2.769; H -0.288 2.795 2.129; H 0.844 3.732 2.627; O -3.358 0.757 1.457; H -3.048 1.678 1.496; H -4.100 0.712 2.079; O 2.433 -0.956 2.669; H 2.358 -0.162 2.085; H 3.374 -1.041 2.881; O -0.642 -5.476 -3.141; H -1.112 -4.791 -2.592; H -0.324 -6.137 -2.508; O -1.383 6.145 1.548; H -1.983 6.070 2.305; H -1.574 5.347 0.986; O 2.756 2.266 -1.116; H 3.660 2.114 -1.428; H 2.178 1.618 -1.593; O 1.795 4.796 -0.624; H 2.164 3.907 -0.838; H 2.391 5.426 -1.055; O 1.374 -3.888 -4.140; H 1.018 -3.541 -4.971; H 0.662 -4.480 -3.787; O -5.076 -3.495 -3.305; H -5.652 -3.852 -2.613; H -4.266 -3.178 -2.822"}], "run_times": ["a search by a learned potential (OrbMol-v2, with a cheap continuum), with single points by B3LYP-D4 in C-PCM water in PySCF, 2 runs (24 to 27 atoms): 1,176 to 1,350 s each on 16 vCPUs (AMD EPYC).", "relaxation of the likeliest forms by B3LYP-D4 in C-PCM water, in PySCF, 5 runs (24 to 29 atoms): 1,050 to 3,541 s each on 16 vCPUs (AMD EPYC, Intel Xeon).", "a search by a learned potential (OrbMol-v2, with a cheap continuum), with single points and forces by B3LYP-D4 in C-PCM water in PySCF, 3 runs (24 to 29 atoms): 1,103 to 2,588 s each on 16 vCPUs (AMD EPYC, Intel Xeon).", "a search by a learned potential (OrbMol-v2, with a cheap continuum), with single points by B3LYP-D4 in C-PCM water in PySCF, 2 runs (3 to 8 atoms): 18 to 96 s each on 8 vCPUs (AMD EPYC).", "relaxation of the likeliest forms by B3LYP-D4 in C-PCM water, in PySCF, 2 runs (3 to 8 atoms): 17 to 67 s each on 4 vCPUs (AMD EPYC).", "vibrations by B3LYP-D4 in C-PCM water, in PySCF, 2 runs (3 to 8 atoms): 5 to 66 s each on 4 vCPUs (AMD EPYC).", "def2-TZVPD single points in PySCF, in four functionals in SMD water, and in ωB97M-V also in C-PCM and a vacuum, 11 runs (3 to 24 atoms): 11 to 1,579 s each on 4 vCPUs (AMD EPYC, Intel Xeon).", "vibrations by B3LYP-D4 in C-PCM water, in PySCF, 3 runs (21 to 24 atoms): 828 to 1,244 s each on 16 vCPUs (AMD EPYC).", "a search of outer waters by a learned potential (OrbMol-v2, with a cheap continuum), 6 runs (44 to 65 atoms): 732 to 2,200 s each on 32 vCPUs (AMD EPYC).", "relaxation with outer waters by B3LYP-D4 in C-PCM water, in PySCF, 3 runs (60 to 65 atoms): 1,260 to 2,189 s each on 32 vCPUs (AMD EPYC).", "def2-TZVPD single points in PySCF, in three functionals in SMD water, 2 runs (60 atoms): 1,256 to 1,421 s each on 32 vCPUs (Intel Xeon).", "vibrations with outer waters by B3LYP-D4 in C-PCM water, in PySCF, 15 runs (44 to 65 atoms): 1,327 to 3,800 s each on 32 vCPUs (AMD EPYC, Intel Xeon).", "relaxation with outer waters by B3LYP-D4 in C-PCM water, in PySCF, 3 runs (44 atoms): 413 to 615 s each on 16 vCPUs (AMD EPYC, Intel Xeon).", "def2-TZVPD single points in PySCF, in three functionals in SMD water, 3 runs (44 atoms): 691 to 751 s each on 16 vCPUs (Intel Xeon).", "def2-TZVPD single points in PySCF, in four functionals in SMD water, and in ωB97M-V also in C-PCM and a vacuum, 4 runs (26 to 29 atoms): 1,411 to 1,806 s each on 8 vCPUs (AMD EPYC, Intel Xeon).", "vibrations by B3LYP-D4 in C-PCM water, in PySCF, 2 runs (26 to 29 atoms): 1,180 to 1,615 s each on 32 vCPUs (AMD EPYC).", "def2-TZVPD single points in PySCF, in three functionals in SMD water (65 atoms): 1,444 s on 60 vCPUs (Intel Xeon)."]}